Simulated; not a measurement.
{"formula": "BaPb2Br6", "space_group": "P-31m", "property": "effective masses", "method": {"name": "r²SCAN+rVV10 without spin–orbit coupling or phonons, as the bare bands' conductivity masses, averaged over each edge's carriers at 300 K", "program": "The DFT code and BoltzTraP2 26.3.1", "known_error": "Without spin–orbit coupling, masses in compounds of Tl, Pb, Bi, Po or At can be far off, and in our tests on two lead chalcogenides were about four times the measured ones or more."}, "notes": ["A carrier's mass is the harmonic mean over directions.", "The distance to the next band is the least at one k-point, among the states within 0.1 eV of the edge.", "Spin–orbit coupling on its heavy atoms can change the masses markedly.", "The remaining notes are on the crystal's structure and ground state.", "Without spin–orbit coupling, the gap in r²SCAN+rVV10 of a halide of Tl or Pb is typically about 10% too narrow.", "With spin–orbit coupling a gap in r²SCAN+rVV10 is usually too narrow, so it needn't be nearer the real one than the gap without."], "values": {"electron_mass_mₑ": 0.6, "electron_masses_by_direction_mₑ": {"in the ab plane": 0.49, "along c": 1.2}, "electron_density_of_states_mass_mₑ": 0.6, "effective_density_of_conduction_states_at_300_K_per_cm3": 1.2e+19, "conduction_bottom_at": "A", "distance_to_the_next_conduction_band_eV": 0.54, "hole_mass_mₑ": 1.8, "hole_masses_by_direction_mₑ": {"in the ab plane": 2.5, "along c": 1.2}, "hole_density_of_states_mass_mₑ": 1.8, "effective_density_of_valence_states_at_300_K_per_cm3": 6.2e+19, "valence_top_at": "A", "distance_to_the_next_valence_band_eV": 0.19}, "structure": {"cell": {"a": 7.66, "c": 6.871}, "sites": [["Ba", "1a", 0, 0, 0], ["Pb", "2d", "1/3", "2/3", 0.5], ["Br", "6k", 0.3551, 0, 0.2483]], "relaxed_in": "r²SCAN+rVV10", "starting_structure": "a calculated one, made by putting other elements into a structure from the Materials Project or the Crystallography Open Database and relaxing it with the learned potential PET-OMat"}, "ground_state": {"method": "r²SCAN+rVV10", "program": "dft", "energy_above_hull_meV_per_atom": 76, "magnetic_order": "none"}, "run_times": {"this_property": ["r²SCAN+rVV10 single point with band energies, 2 runs (9 atoms, 36 k-points): 6 s (bands at 24 k-points) and 8 s (bands at 18 k-points) on 4 vCPUs (AMD EPYC).", "r²SCAN+rVV10 single point with band energies, 4 runs (9 atoms, 36 k-points): from 12 s (bands at 136 k-points) to 16 s (bands at 76 k-points) on 16 vCPUs, summing to 53 s.", "BoltzTraP2, band interpolation and Boltzmann transport (9 atoms, 5 bands, 230 irreducible k-points): 7 s on 4 vCPUs (AMD EPYC).", "Together these used 16 vCPU-minutes."]}}